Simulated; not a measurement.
{"formula": "YCu2Al9", "space_group": "I4_1/amd", "property": "electric field gradients and quadrupole couplings", "method": {"name": "r²SCAN", "program": "dft", "known_error": "In our tests on 74 crystals, 83 quadrupole couplings of various elements lay typically 10% from the measured ones, and within 25% four times in five, though small ones can be far off."}, "notes": ["The gradients are for atoms at rest. Vzz is the tensor's principal value of largest size. A coupling is the size of eQVzz/h, for the isotope's tabulated quadrupole moment Q (Stone, IAEA, INDC(NDS)-0833, 2021). A site's number counts its element's sites in the structure's order."], "caution": "Some of these results are doubtful; see the notes after them.", "values": {"sites": {"Y": {"Vzz_1e21_V_per_m2": -1.27, "asymmetry": 0.0}, "Cu": {"Vzz_1e21_V_per_m2": -1.01, "asymmetry": 0.34, "Vzz_axis": "at 74° to its shortest bond (to Al)", "isotope": "63Cu", "quadrupole_coupling_size_MHz": 5.39, "highest_NQR_line_MHz": 2.75}, "Al1": {"Vzz_1e21_V_per_m2": -0.07, "asymmetry": 0.0, "isotope": "27Al", "quadrupole_coupling_size_MHz": 0.247, "highest_NQR_line_MHz": 0.074}, "Al2": {"Vzz_1e21_V_per_m2": 0.77, "asymmetry": 0.4, "isotope": "27Al", "quadrupole_coupling_size_MHz": 2.72, "highest_NQR_line_MHz": 0.794}}}, "structure": {"origin_choice": 2, "cell": {"a": 10.61, "c": 6.982}, "sites": [["Y", "4a", 0, 0.75, 0.125], ["Cu", "8d", 0, 0, 0.5], ["Al", "4b", 0, 0.25, 0.375], ["Al", "32i", 0.1223, 0.0503, 0.1829]], "relaxed_in": "r²SCAN", "starting_structure": "a calculated one from the Alexandria database"}, "ground_state": {"method": "r²SCAN", "program": "dft", "energy_above_hull_meV_per_atom": 87, "magnetic_order": "none"}, "notes_on_the_results": {"notes": ["At Cu, a coarser mesh of k-points changes the gradient by 8%.", "By Löwdin's projections, Cu's d orbitals hold 9.67 electrons, and dxy + dx²−y² − (dxz + dyz)/2 − dz² is 0.00, with z along the axis of Vzz. These counts move charge from anions to cations, so they compare only between sites with like neighbours, and to about 0.03 electron. A positive imbalance makes Vzz more positive, but uneven p orbitals, which aren't counted, often outweigh it.", "At Y, Al1 and Al2, a coarser mesh of k-points may change the gradient by up to a quarter, or by 0.04 × 10²¹ V/m² where it is small."]}, "run_times": {"this_property": ["r²SCAN single point with electric field gradients, 2 runs (24 atoms): 10 s (256 k-points) and 16 s (500 k-points) on 16 vCPUs (AMD EPYC).", "r²SCAN single point (24 atoms, 256 k-points): 14 s on 16 vCPUs (AMD EPYC).", "Together these used 11 vCPU-minutes."]}}